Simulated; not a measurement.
{"formula": "NaLiMoBr6", "space_group": "P-31c", "property": "effective masses", "method": {"name": "r²SCAN+U+rVV10 without spin–orbit coupling or phonons, as the bare bands' conductivity masses, averaged over each edge's carriers at 300 K", "program": "The DFT code and BoltzTraP2 26.3.1", "known_error": "We have no test on magnets, whose masses depend strongly on the functional and the U."}, "notes": ["A carrier's mass is the harmonic mean over directions.", "The distance to the next band is the least at one k-point, among the states within 0.1 eV of the edge.", "A density-of-states mass is that of one band with both spins which would hold as many carriers.", "The moments are held in their order, which a real crystal may have lost at 300 K. Another order, even of nearly the same energy, can halve or double a heavy mass.", "These masses can depend strongly on the U, and with the same U two codes differed by a quarter in one of our tests. Real carriers in such a crystal may hop as small polarons, which are left out.", "The remaining notes are on the crystal's structure and ground state.", "r²SCAN+U+rVV10 can choose the wrong magnetic order, or give one to a crystal that really has none."], "caution": "Some of these results are doubtful; see the notes after them.", "values": {"electron_mass_mₑ": 0.93, "electron_masses_by_direction_mₑ": {"in the ab plane": 1.1, "along c": 0.74}, "electron_density_of_states_mass_mₑ": 0.51, "effective_density_of_conduction_states_at_300_K_per_cm3": 9.2e+18, "conduction_bottom_at": "Γ", "distance_to_the_next_conduction_band_of_its_spin_eV": 0.14, "distance_to_the_conduction_bottom_of_the_other_spin_eV": 1.89, "hole_mass_mₑ": 1.8, "hole_masses_by_direction_mₑ": {"in the ab plane": 2.4, "along c": 1.2}, "hole_density_of_states_mass_mₑ": 2.3, "effective_density_of_valence_states_at_300_K_per_cm3": 9e+19, "valence_top_at": "M", "distance_to_the_next_valence_band_of_its_spin_eV": 0.0, "distance_to_the_valence_top_of_the_other_spin_eV": 0.38}, "structure": {"cell": {"a": 6.742, "c": 12.439}, "sites": [["Na", "2b", 0, 0, 0], ["Li", "2c", "1/3", "2/3", 0.25], ["Mo", "2d", "2/3", "1/3", 0.25], ["Br", "12i", 0.015, 0.3639, 0.6318]], "relaxed_in": "r²SCAN+U+rVV10 (U = 2.7 eV on Mo)", "starting_structure": "a calculated one from the Alexandria database"}, "ground_state": {"method": "r²SCAN+U+rVV10", "program": "dft", "energy_above_hull_meV_per_atom": 56, "magnetic_order": "ferromagnetic"}, "notes_on_the_results": {"notes": ["The gap of these bands, 0.32 eV, is well under HSE06's, 0.90, so their edges may be other states than the real ones, or have other shapes.", "The remaining notes are on the crystal's structure and ground state.", "The gap in r²SCAN+U+rVV10 may be too narrow, but a U on Mo or W can also open a gap in a crystal that is really a metal."]}, "run_times": {"this_property": ["r²SCAN+U+rVV10 single point with band energies, 5 runs (18 atoms, 96 k-points, spin-polarised): from 22 s (bands at 24 k-points) to 2.5 min (bands at 320 k-points) on 16 vCPUs, summing to 4.9 min.", "BoltzTraP2, band interpolation and Boltzmann transport (18 atoms, 12 bands, 202 irreducible k-points): 5 s on 4 vCPUs (Intel Xeon).", "Together these used 79 vCPU-minutes."]}}